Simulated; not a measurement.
{"formula": "CsNS2O4F2", "space_group": "P2_1/c", "property": "orbital make-up of the electronic states", "method": {"name": "r²SCAN, with Löwdin's projections of the states", "program": "our DFT code", "known_error": "In our tests on 61 crystals, our DFT code and VASP agreed within 0.05 eV on a centre and 1 point on a share nine times in ten, but another choice of orbitals often changes a share by 10 to 60% of itself, and typically moves a centre by 0.1 eV, or by 0.3 for an early metal's d and 0.7 for a metal's p."}, "notes": ["Our DFT code projects the states on free atoms' orbitals, made orthogonal by Löwdin's method, and our own script averages over energy, so counts and shares are approximate.", "A shell's centre is the mean energy of the middle 80% of its filled states, over all its element's atoms, and its marks are the means around their 10% and 90% points. Its count includes its share of the bonds, so a formally empty shell has one too.", "Energies are from the valence-band top, and states are counted down to −12 eV, or −17 for Cs 5p. A shell may have gaps between its marks, so its centre is a mean and needn't be a level. Weight in a distant band can pull a mark far out, and the centre too.", "The shares of the highest filled and the lowest empty state are means over any states that are degenerate with them. Those within 0.3 eV can differ, since a flatter band nearby can outweigh that state.", "The empty d shell of Cs isn't projected on, so the other atoms' shares take in part of that weight.", "These states are calculated without spin–orbit coupling, which would split Cs 5p.", "The remaining notes are on the crystal's structure and ground state.", "The gap in r²SCAN is typically 20 to 30% too narrow, by our tests."], "caution": "Some of these results are doubtful; see the notes after them.", "structure": {"cell": {"a": 7.913, "b": 8.479, "c": 12.163, "beta": 120.49}, "sites": [["Cs", "4e", 0.2328, 0.2422, 0.0901], ["N", "4e", 0.3888, 0.7092, 0.4466], ["S", "4e", 0.2152, 0.6044, 0.3447], ["S", "4e", 0.3595, 0.6827, 0.041], ["O", "4e", 0.0943, 0.535, 0.3882], ["O", "4e", 0.1773, 0.5986, 0.9849], ["O", "4e", 0.2885, 0.5091, 0.2815], ["O", "4e", 0.4619, 0.1011, 0.3778], ["F", "4e", 0.0734, 0.7275, 0.24], ["F", "4e", 0.3409, 0.693, 0.6335]], "relaxed_in": "r²SCAN", "starting_structure": "a calculated one from the Materials Project"}, "values": {"filled_shells": {"Cs 5p": {"electrons_per_atom": 6.0, "centre_eV": -5.02, "lower_mark_eV": -5.7, "upper_mark_eV": -4.0}, "N 2p": {"electrons_per_atom": 4.2, "centre_eV": -2.55, "lower_mark_eV": -10.1, "upper_mark_eV": -0.1}, "S 3p": {"electrons_per_atom": 1.4, "centre_eV": -6.49, "lower_mark_eV": -10.3, "upper_mark_eV": -2.5}, "O 2p": {"electrons_per_atom": 4.8, "centre_eV": -2.47, "lower_mark_eV": -6.0, "upper_mark_eV": -0.5}, "F 2p": {"electrons_per_atom": 5.4, "centre_eV": -4.67, "lower_mark_eV": -8.5, "upper_mark_eV": -2.1}}, "shares_within_0.3_eV_of_the_valence_band_top_percent": {"O 2p": 47, "N 2p": 42, "F 2p": 4, "S 3p": 1, "the rest": 5}, "shares_within_0.3_eV_of_the_conduction_band_bottom_percent": {"O 2p": 6, "F 2p": 6, "S 3p": 4, "N 2p": 2, "the rest": 82}, "shares_of_the_highest_filled_state_percent": {"N 2p": 51, "O 2p": 39, "F 2p": 6, "S 3p": 1, "the rest": 3}, "shares_of_the_lowest_empty_state_percent": {"O 2p": 5, "F 2p": 4, "S 3p": 2, "N 2p": 2, "the rest": 87}}, "ground_state": {"method": "r²SCAN", "program": "our DFT code", "energy_above_hull_meV_per_atom": 105, "magnetic_order": "none"}, "notes_on_the_results": {"notes": ["What a shell has below the lowest energy that is counted, as in the 2s bands of N, O and F, is left out, so its count can be short. That limit may run through a band here, so the marks and centres of N 2p and S 3p may depend on it.", "The highest energy at which Cs 5p holds most of the states is −4.69 eV, and the next band begins 0.10 eV above that.", "The rest of the states lies in shells that aren't named, such as most elements' outer s, or in no orbital, as between the atoms. At the conduction-band bottom it is so large that the named shells are a poor description. Most metals' empty p shells aren't projected on, so their neighbours' counts and shares take in part of that weight."]}, "run_times": {"this_property": ["Our DFT code, r²SCAN single point with density of states (40 atoms, 36 k-points, 294-point k-mesh for the density of states): 86 s on 16 vCPUs (AMD EPYC)."]}}